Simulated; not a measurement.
{"formula": "Ag2PdO2", "space_group": "Immm", "property": "each d shell's own U and V, and the gap and moments with them", "method": {"name": "linear response for U and V in r²SCAN, starting from the crystal as relaxed in r²SCAN", "program": "dft", "settings": {"element": "Pd"}, "run_in": "r²SCAN+U+V", "as_run": ["The DFT code calculated U and V by linear response in r²SCAN, without spin and with no atom moved, and repeated that until they were self-consistent."], "by_quantity": ["band gap: r²SCAN with its own U and V"], "in_general": "U, the repulsion within a d shell, and V, that with the ligands' p shells, come from their occupations' response to shifted levels, self-consistently in r²SCAN, on the ground state's structure and magnetic order. A U belongs to its functional and orbitals, here the 2+ ions'. Gaps missed measured ones by 0.4 eV on average in chlorides, bromides and chalcogenides, and 1 in oxides. MnF₂'s is over 3 eV too narrow. The DFT code calculates the states, their responses and each U and V. Our own scripts take means, gaps and orbitals' shares from its outputs, and the middle of any V that it gives only as a range.", "caveats": ["U and V are calculated, but the orbitals on which they act were chosen here partly for giving gaps nearer to some measured ones, perhaps including this crystal's."]}, "notes": ["The DFT code calculated U and V by linear response in r²SCAN, without spin and with no atom moved, and repeated that until they were self-consistent.", "The d shell is full on Ag, which gets no U, since a full shell barely responds."], "structure": {"cell": {"a": 3.01, "b": 4.554, "c": 9.938}, "sites": [["Ag", "4i", 0, 0, 0.3576], ["Pd", "2a", 0, 0, 0], ["O", "4j", 0.5, 0, 0.1392]], "relaxed_in": "r²SCAN", "starting_structure": "a measured one from the Crystallography Open Database"}, "values": {"mean_U_by_linear_response_in_r²SCAN_in_eV": 6.49, "mean_V_to_the_ligands_by_linear_response_in_r²SCAN_in_eV": 0.79, "band_gap_by_r²SCAN+U+V_in_eV": 0.06, "band_gap_by_r²SCAN+U_with_its_own_U_and_no_V_in_eV": 0, "largest_moment_of_an_atom_by_r²SCAN+U+V_in_μB": 0}, "notes_on_the_results": {"notes": ["U: Pd 6.49 eV. V: Pd–O 0.79 eV at 2.04 Å.", "Raising the d levels of one Pd atom drives electrons out of its shell at 0.180 per eV with the potential held, and at 0.0851 once the other electrons have responded. U is roughly the difference of those two rates' reciprocals.", "Occupations of the natural d orbitals, out of 1: Pd, 8.61 electrons, 0.99 × 3, 0.90, 0.43 of each spin.", "Band gap: U and V give 0.06 eV, the same U alone gives none, and plain r²SCAN gives 0.26 eV. A U lowers any orbital that bonding has more than half filled, even a formally empty one, and so can narrow a gap.", "Within 0.3 eV of the k-mesh's band edges, the valence band is 45% Ag d, 39% O p and 6% Pd d, and the conduction band 20% Pd d, 13% Ag d and 65% other orbitals. Here d is counted on the 2+ ions' orbitals, and the other orbitals are all the rest, such as s bands and the other cations' empty shells."]}, "run_times": {"this_calculation": ["r²SCAN+U+V self-consistent Hubbard parameters by DFPT with ground states and bands (5 atoms, 243 k-points, 9-point q-mesh): 6.5 min on 4 vCPUs (AMD EPYC)."]}}